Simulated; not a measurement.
{"material": "amorphous SiO₂/largely crystalline HfO₂ with an oxide layer of 75% B and 25% Hg", "family": "dipole layers between amorphous silica and largely crystalline hafnia", "design": {"dopant": "Hg", "codopant": "B", "share": 75}, "added_cations_1e14_per_cm2": {"B": 5.44, "Hg": 1.81}, "method": "Learned potentials made this structure. NEP89 quenched the two films, and PET-MAD relaxed them, and then, with every mass set to 25 u, melted the middle of the stack at 5000 K, held it at 3200 K for 4.5 ps, cooled it to 1400 K in 9 ps and then to 100 K, and relaxed it. r²SCAN at 500 eV (PAW, Γ point, dipole correction) then relaxed it for up to 12 steps, towards 0.12 eV/Å. Atoms tagged 0 stayed where the potentials put them, and those tagged 2 moved as one body. The undoped stacks' and crystalline oxides' values were calculated beforehand in the DFT code, with the same PAW files. A threshold shift is the vacuum step of a blank, which is the same stack with a layer of HfO₂, less this stack's.", "check_against_measurements": "This method missed its check: for six elements, differences between mean shifts were 0.32 V off, where 0.25 was allowed and predicting no change gives 0.44. That supports a large change's direction, and not its size. The other quantities are unchecked. No measured shift was compared for B. No measured shift was compared for Hg.", "limits": "There is no silicon channel, gate metal or fixed charge, and the layer was put at the interface by hand. The potentials have no explicit long-range electrostatics. PET-MAD's energies favour large dipoles more than r²SCAN's do, so it probably exaggerates differences between layers. The slab's free faces can set its gap. The melt's height is fixed by an assumed volume for each oxide, which the added thickness mostly repeats.", "note": "This is one small glass. Its step scatters from glass to glass by 0.6 to 1.2 V, depending on the layer, so only the mean of many is a prediction. A state's shares are as the DFT code divides it among the atoms, and another division would give other shares.", "zero_of_the_shifts": "The blank only adds HfO₂ to HfO₂, which should shift nothing, yet its vacuum step lies 0.26 ± 0.05 V from that of the stack with no layer, for an unknown cause. So the zero of these shifts is unsure by about that much, and those from the blank were mostly more negative than the measured ones.", "threshold_shift_of_all_cells_V": {"mean": -0.563, "standard_error": 0.1, "cells": 96, "mean_from_the_stack_with_no_layer": -0.303}, "r2SCAN": {"vacuum_step_hafnia_less_silica_eV": -1.045, "slab_gap_eV": 2.798, "highest_filled_state_shares": {"O": 0.94, "Si": 0.0, "Hf": 0.04, "B": 0.01, "Hg": 0.0}, "lowest_empty_state_shares": {"O": 0.46, "Si": 0.01, "Hf": 0.05, "B": 0.02, "Hg": 0.47}, "threshold_shift_V": -0.746, "largest_force_left_eV_per_angstrom": 0.11, "dopants": {"B": {"effective_coordination_number": 3.13, "oxygen_bond_angstrom": 1.384, "share_of_its_oxygens_on_Si": 0.33, "share_of_its_oxygens_on_Hf": 0.47}, "Hg": {"effective_coordination_number": 3.79, "oxygen_bond_angstrom": 2.309, "share_of_its_oxygens_on_Si": 0.12, "share_of_its_oxygens_on_Hf": 1.0}}, "Si_O_Si_bridges": 43, "oxygens_on_one_Si": 9, "O_O_bonds": 0}, "structure_from_the_learned_potentials": {"cell_angstrom": [10.5, 10.5, 29.0], "elements": "O O Si O Si O Si O O O O Si O Si O O Si O O O O O O Si O O O O Si O O O Si Si Si O O Si O O Si O Si O O Si Si O O Si O Si Si O Si Si O O O O O O O O O O O Si O O Si Si Hf O O Hf O Hf Hf O O O O O O Hf O Hf O O O O O Hf Hf O Hf Hf O O Hf Hf O O Hf Hf Hf O O Hf O Hf O O O O O O Hf Hf O O O Hf O Hf O O O O O O O O O O O O Hf O O O Hf Hf O B Hg O B O O Hg B O O O B O O O B O B", "tags": "1110001100010010101011111100111101111010010011000101000010111001101101012222221122122222112122221221112112112121112222121212112111211111211211211111111111111111111", "positions_angstrom": [[7.162, 9.76, 12.113], [4.056, 5.625, 9.819], [1.861, 7.096, 11.518], [10.055, 2.446, 9.241], [4.059, 4.326, 6.291], [10.076, 6.903, 8.083], [4.792, 6.476, 10.951], [7.366, 4.906, 15.756], [9.13, 8.247, 6.204], [6.52, 6.773, 8.046], [8.006, 0.011, 6.136], [6.233, 9.679, 13.446], [5.602, 4.932, 6.225], [1.937, 6.441, 5.983], [1.458, 7.588, 10.009], [5.473, 0.71, 6.873], [6.408, 3.914, 11.967], [7.048, 4.171, 8.278], [1.215, 6.631, 19.877], [9.766, 10.467, 7.989], [8.886, 0.262, 10.402], [5.596, 7.697, 10.223], [4.335, 0.797, 10.668], [3.202, 1.513, 9.74], [3.504, 3.086, 9.983], [1.426, 8.1, 12.72], [3.003, 5.303, 5.445], [2.064, 6.485, 7.608], [8.406, 9.399, 11.148], [7.304, 3.901, 13.306], [1.515, 4.64, 9.478], [5.801, 5.416, 11.705], [3.913, 1.186, 6.717], [10.484, 8.482, 13.357], [8.316, 3.781, 9.473], [6.527, 1.304, 17.658], [3.471, 6.984, 11.781], [9.46, 9.825, 6.499], [7.365, 3.404, 10.716], [7.665, 1.368, 8.331], [1.809, 9.397, 6.24], [8.088, 8.193, 10.073], [6.841, 5.403, 7.222], [6.835, 9.361, 8.249], [9.545, 8.802, 12.114], [0.475, 4.559, 10.716], [6.793, 7.977, 9.105], [0.389, 10.054, 5.715], [3.007, 0.001, 6.008], [4.439, 1.423, 12.198], [3.948, 2.685, 5.999], [3.112, 4.474, 9.28], [1.074, 7.456, 8.444], [0.328, 6.162, 5.678], [9.141, 1.09, 9.005], [9.542, 6.713, 6.556], [2.892, 1.834, 12.609], [3.537, 4.511, 7.772], [5.096, 0.343, 13.192], [6.961, 9.768, 14.929], [9.452, 4.797, 10.077], [3.166, 1.264, 8.163], [1.465, 8.93, 7.803], [0.707, 3.245, 11.639], [5.566, 8.198, 13.667], [2.218, 7.992, 5.478], [0.475, 0.906, 12.746], [7.5, 3.584, 14.882], [8.254, 5.712, 6.443], [1.747, 1.149, 10.378], [6.946, 0.243, 7.379], [1.446, 1.82, 11.83], [9.829, 8.95, 23.118], [2.825, 2.453, 21.549], [8.074, 4.857, 23.544], [8.078, 1.043, 22.029], [9.823, 2.455, 21.546], [4.576, 1.043, 22.032], [5.771, 8.077, 15.66], [5.662, 3.493, 17.494], [2.826, 7.701, 21.532], [1.077, 10.095, 23.55], [8.057, 8.472, 19.748], [8.08, 10.099, 23.55], [9.827, 5.174, 21.73], [6.328, 8.952, 23.122], [6.326, 10.428, 21.74], [1.079, 6.288, 22.012], [9.064, 3.098, 15.069], [2.793, 6.75, 17.934], [4.574, 10.098, 23.555], [0.62, 6.967, 16.372], [9.832, 7.701, 21.53], [2.828, 3.706, 23.13], [6.326, 3.71, 23.126], [8.075, 2.413, 23.502], [2.837, 2.862, 19.4], [9.825, 3.707, 23.128], [9.828, 10.428, 21.734], [8.7, 7.109, 16.375], [4.667, 10.343, 17.912], [8.153, 5.42, 17.488], [4.578, 2.411, 23.506], [4.49, 6.617, 19.841], [6.218, 7.924, 19.41], [1.077, 1.042, 22.028], [9.66, 2.645, 19.398], [1.072, 9.199, 19.794], [1.077, 7.652, 23.488], [9.924, 8.047, 19.405], [1.077, 4.851, 23.546], [1.089, 5.486, 18.126], [2.89, 2.643, 15.418], [4.16, 9.194, 15.977], [6.327, 5.174, 21.724], [8.08, 7.659, 23.484], [6.322, 2.454, 21.545], [2.829, 5.171, 21.732], [2.816, 8.068, 19.476], [8.078, 6.292, 22.01], [4.562, 1.511, 16.559], [4.578, 4.855, 23.546], [5.028, 6.423, 16.436], [2.827, 8.95, 23.12], [4.616, 3.884, 19.731], [6.307, 2.617, 19.343], [1.073, 2.408, 23.503], [6.2, 8.981, 17.594], [9.984, 9.372, 17.813], [8.03, 1.449, 19.969], [6.329, 7.704, 21.532], [0.927, 5.77, 11.712], [0.88, 3.871, 19.404], [0.843, 3.695, 15.124], [10.006, 4.428, 16.879], [6.614, 6.146, 18.556], [4.58, 7.658, 23.484], [9.645, 6.205, 18.68], [4.55, 5.372, 18.096], [2.827, 10.426, 21.736], [0.232, 9.736, 14.387], [4.612, 9.164, 19.613], [4.577, 6.29, 22.011], [0.998, 0.177, 18.318], [6.521, 2.426, 15.444], [0.568, 0.512, 14.045], [8.236, 10.454, 17.063], [1.01, 1.3, 15.063], [1.559, 2.562, 15.14], [2.483, 1.684, 17.614], [2.822, 4.28, 17.892], [2.396, 8.069, 15.885], [3.286, 1.986, 16.516], [10.027, 1.54, 17.832], [4.535, 1.327, 19.544], [1.166, 1.369, 19.919], [9.875, 7.172, 15.712], [2.737, 9.624, 18.003], [9.897, 7.357, 14.343], [8.065, 3.801, 18.896], [5.881, 2.297, 16.688], [5.271, 2.803, 12.178], [10.086, 3.727, 15.701]]}, "structure_after_r2SCAN": {"cell_angstrom": [10.5, 10.5, 29.0], "elements": "O O Si O Si O Si O O O O Si O Si O O Si O O O O O O Si O O O O Si O O O Si Si Si O O Si O O Si O Si O O Si Si O O Si O Si Si O Si Si O O O O O O O O O O O Si O O Si Si Hf O O Hf O Hf Hf O O O O O O Hf O Hf O O O O O Hf Hf O Hf Hf O O Hf Hf O O Hf Hf Hf O O Hf O Hf O O O O O O Hf Hf O O O Hf O Hf O O O O O O O O O O O O Hf O O O Hf Hf O B Hg O B O O Hg B O O O B O O O B O B", "tags": "1110001100010010101011111100111101111010010011000101000010111001101101012222221122122222112122221221112112112121112222121212112111211111211211211111111111111111111", "positions_angstrom": [[7.184, 9.873, 12.098], [3.88, 5.723, 9.813], [1.829, 7.118, 11.527], [10.055, 2.446, 9.241], [4.059, 4.326, 6.291], [10.076, 6.903, 8.083], [4.712, 6.553, 10.893], [7.129, 5.24, 15.608], [9.13, 8.247, 6.204], [6.52, 6.773, 8.046], [8.006, 0.011, 6.136], [6.273, 9.884, 13.438], [5.602, 4.932, 6.225], [1.937, 6.441, 5.983], [1.43, 7.614, 10.015], [5.473, 0.71, 6.873], [6.344, 3.997, 11.889], [7.048, 4.171, 8.278], [0.901, 7.052, 19.697], [9.766, 10.467, 7.989], [8.877, 0.286, 10.387], [5.534, 7.75, 10.159], [4.334, 0.866, 10.649], [3.187, 1.552, 9.724], [3.444, 3.133, 9.97], [1.355, 8.046, 12.779], [3.003, 5.303, 5.445], [2.064, 6.485, 7.608], [8.39, 9.437, 11.125], [7.215, 4.068, 13.232], [1.432, 4.633, 9.408], [5.749, 5.484, 11.568], [3.913, 1.186, 6.717], [10.407, 8.525, 13.323], [8.293, 3.776, 9.467], [6.141, 1.685, 17.523], [3.447, 7.085, 11.789], [9.46, 9.825, 6.499], [7.321, 3.414, 10.695], [7.665, 1.368, 8.331], [1.809, 9.397, 6.24], [8.057, 8.196, 10.098], [6.841, 5.403, 7.222], [6.835, 9.361, 8.249], [9.586, 8.868, 12.014], [0.439, 4.567, 10.684], [6.793, 7.977, 9.105], [0.389, 10.054, 5.715], [3.007, 0.001, 6.008], [4.404, 1.52, 12.166], [3.948, 2.685, 5.999], [3.035, 4.509, 9.255], [1.074, 7.456, 8.444], [0.328, 6.162, 5.678], [9.141, 1.09, 9.005], [9.542, 6.713, 6.556], [2.846, 1.857, 12.562], [3.537, 4.511, 7.772], [5.106, 0.494, 13.172], [7.02, 10.104, 14.89], [9.408, 4.805, 10.075], [3.166, 1.264, 8.163], [1.465, 8.93, 7.803], [0.677, 3.259, 11.611], [5.656, 8.41, 13.723], [2.218, 7.992, 5.478], [0.433, 0.902, 12.647], [7.197, 3.855, 14.832], [8.254, 5.712, 6.443], [1.728, 1.16, 10.329], [6.946, 0.243, 7.379], [1.414, 1.833, 11.772], [9.497, 9.395, 22.963], [2.493, 2.898, 21.394], [7.742, 5.302, 23.39], [7.745, 1.488, 21.874], [9.491, 2.9, 21.391], [4.244, 1.488, 21.878], [5.793, 8.273, 15.703], [5.345, 3.906, 17.364], [2.493, 8.146, 21.378], [0.745, 10.54, 23.395], [7.775, 8.76, 19.662], [7.748, 10.544, 23.395], [9.495, 5.618, 21.575], [5.995, 9.396, 22.967], [5.993, 10.872, 21.585], [0.746, 6.733, 21.858], [8.672, 3.223, 15.207], [2.497, 7.149, 17.767], [4.241, 10.543, 23.4], [0.268, 7.294, 16.315], [9.5, 8.146, 21.375], [2.495, 4.151, 22.976], [5.994, 4.154, 22.971], [7.742, 2.858, 23.347], [2.492, 3.243, 19.251], [9.493, 4.152, 22.973], [9.496, 10.872, 21.579], [8.3, 7.488, 16.247], [4.484, 10.671, 17.676], [7.823, 5.734, 17.412], [4.246, 2.856, 23.351], [4.164, 7.042, 19.699], [5.938, 8.312, 19.273], [0.745, 1.487, 21.873], [9.33, 2.992, 19.242], [0.802, 9.608, 19.664], [0.745, 8.097, 23.333], [9.631, 8.436, 19.22], [0.745, 5.296, 23.391], [0.763, 5.871, 17.985], [2.475, 2.842, 15.184], [4.126, 9.462, 15.909], [5.995, 5.619, 21.57], [7.748, 8.104, 23.329], [5.99, 2.898, 21.39], [2.496, 5.616, 21.577], [2.523, 8.496, 19.308], [7.745, 6.736, 21.856], [4.152, 1.938, 16.493], [4.246, 5.3, 23.391], [4.775, 6.736, 16.309], [2.494, 9.394, 22.965], [4.272, 4.292, 19.591], [5.944, 2.976, 19.205], [0.74, 2.853, 23.348], [6.083, 9.36, 17.497], [9.738, 9.712, 17.658], [7.695, 1.841, 19.823], [5.997, 8.149, 21.377], [0.939, 5.76, 11.676], [0.535, 4.256, 19.25], [0.427, 3.907, 15.055], [9.668, 4.73, 16.816], [6.298, 6.524, 18.436], [4.248, 8.103, 23.329], [9.304, 6.569, 18.54], [4.218, 5.748, 17.989], [2.495, 10.871, 21.582], [0.184, 9.798, 14.335], [4.327, 9.569, 19.387], [4.245, 6.735, 21.856], [0.694, 0.511, 18.163], [6.084, 2.798, 15.314], [0.406, 0.592, 13.964], [8.154, 11.101, 16.472], [0.563, 1.504, 14.957], [1.128, 2.769, 15.005], [2.023, 2.13, 17.443], [2.497, 4.668, 17.74], [2.241, 8.396, 15.803], [2.864, 2.351, 16.371], [9.609, 1.842, 17.643], [4.172, 1.74, 19.43], [0.78, 1.775, 19.745], [9.532, 7.463, 15.649], [2.447, 10.032, 17.764], [9.595, 7.514, 14.264], [7.731, 4.165, 18.785], [5.486, 2.685, 16.59], [5.182, 2.924, 12.127], [9.714, 3.943, 15.705]]}, "run_times": ["melt and quench of 2 cells with the learned potential PET-MAD, 64 runs (163 atoms): 2,008 to 6,392 s each on 4 vCPUs (AMD EPYC, Intel Xeon).", "r²SCAN relaxation, 120 runs (163 atoms): 135 to 1,587 s each on 16 vCPUs (AMD EPYC, Intel Xeon).", "HSE06 single point, 3 runs (163 atoms): 745 to 1,022 s each on 16 vCPUs (Intel Xeon)."]}